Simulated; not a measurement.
{"formula": "Ca4MgAl2Si3O14", "space_group": "P1", "property": "surface energy and band edges", "of": {"face": "(0 0 1)", "terminations": ["CaO, with CaO at 1.21 Å and SiO at 1.47 Å beneath it as cut", "AlO, with O at 0.44 Å beneath it as cut"]}, "method": {"name": "r²SCAN on a slab", "program": "dft"}, "notes": ["The cut breaks 12.9 Ca–O (2.31 to 2.79 Å), 2.6 Al–O (1.77 Å) and 2.6 Mg–O (1.93 Å) bonds per nm², besides 2.6 Ca–O (3.06 Å) contacts, for the two new faces together.", "The slab's two sides differ, so its energy and stress are their means, and any pair of numbers is in the order of the terminations.", "The slab is bare and stoichiometric. A learned potential (PET-OMat) chose its cut.", "The remaining notes are on the crystal's structure and ground state.", "The gap in r²SCAN is typically 20 to 30% too narrow, by our tests."], "caution": "Some of these results are doubtful; see the notes after them.", "values": {"mean_surface_energy_J_per_m2": null, "ionisation_energy_eV": null, "electron_affinity_eV": null}, "structure": {"cell": {"a": 5.023, "b": 7.742, "c": 7.777, "alpha": 90.12, "beta": 89.68, "gamma": 89.62}, "sites": [["Ca", "1a", 0, 0, 0], ["Ca", "1a", 0.0238, 0.3421, 0.332], ["Ca", "1a", 0.0233, 0.849, 0.5247], ["Ca", "1a", 0.0347, 0.5292, 0.8442], ["Mg", "1a", 0.5222, 0.1776, 0.6641], ["Al", "1a", 0.5291, 0.6765, 0.1741], ["Al", "1a", 0.5688, 0.8137, 0.8133], ["Si", "1a", 0.4626, 0.0313, 0.3042], ["Si", "1a", 0.4741, 0.3224, 0.0303], ["Si", "1a", 0.585, 0.5349, 0.5222], ["O", "1a", 0.2275, 0.8096, 0.8139], ["O", "1a", 0.266, 0.5389, 0.5169], ["O", "1a", 0.3056, 0.0904, 0.477], ["O", "1a", 0.3316, 0.2924, 0.8483], ["O", "1a", 0.3312, 0.4989, 0.1093], ["O", "1a", 0.3242, 0.8483, 0.2467], ["O", "1a", 0.3469, 0.168, 0.1556], ["O", "1a", 0.7083, 0.6628, 0.6683], ["O", "1a", 0.7283, 0.6058, 0.3442], ["O", "1a", 0.7257, 0.7455, 0.0046], ["O", "1a", 0.7294, 0.3513, 0.5545], ["O", "1a", 0.7383, 0.9995, 0.7567], ["O", "1a", 0.7804, 0.0276, 0.3053], ["O", "1a", 0.792, 0.3239, 0.039]], "relaxed_in": "r²SCAN", "starting_structure": "a calculated one from the Materials Project", "slab": {"atoms": 72, "thickness_A": 23.3, "surface_cell": {"a": 5.02, "b": 7.74, "gamma": 89.6}}}, "ground_state": {"method": "r²SCAN", "program": "dft", "energy_above_hull_meV_per_atom": 35, "magnetic_order": "none"}, "notes_on_the_results": {"notes": ["Those differ slightly, which adds to the error of any difference between the runs, and can by itself fail a check.", "As cut, the slab has an electric field inside, from a polar cut or from charge that passes between its sides, and it wasn't relaxed. Another termination of this face needn't have one. Such a field tilts a slab's levels, and makes its energy depend on its thickness. So its figures are unreliable, and none is given as a value."], "on_the_method": {"known_error": "None applies, since it gives no value."}}, "run_times": {"this_property": ["The learned potential PET-OMat, first guess at the structure, which DFT may not use (24 atoms): 20 s on 4 vCPUs (AMD EPYC).", "The learned potential PET-OMat, screening and relaxations of candidate slabs, 5 runs (at most 128 atoms): from 2.2 min (1 face) to 16 min (12 faces) on 16 vCPUs, summing to 36 min.", "r²SCAN single point, 21 runs: from 13 s (24 atoms, 48 k-points) to 6.7 min (72 atoms, 77 k-points, cell with vacuum) on 16 vCPUs, summing to 47 min.", "r²SCAN single point, 4 runs: from 31 s (24 atoms, 40 k-points) to 2.3 min (72 atoms, 9 k-points, cell with vacuum) on 4 vCPUs (Intel Xeon), summing to 4.2 min.", "r²SCAN single point (24 atoms, 637 k-points): 5 s on one H100 GPU.", "r²SCAN relaxation in a fixed cell, 5 runs (cell with vacuum): from 53 s (48 atoms, 12 k-points, 9 steps) to 5.5 min (72 atoms, 40 k-points, 8 steps) on 16 vCPUs, summing to 10 min.", "HSE06 single point with band energies (24 atoms, 16 k-points, bands at 1 k-point): 23 s on 16 vCPUs (Intel Xeon).", "r²SCAN single point with band energies, 2 runs (24 atoms, bands at 1 k-point): 19 s (16 k-points) and 25 s (24 k-points) on 4 vCPUs (Intel Xeon).", "r²SCAN single point with band energies (96 atoms, 9 k-points, bands at 20 k-points, cell with vacuum): 3.6 min on 16 vCPUs (Intel Xeon).", "HSE06 single point, 2 runs (cell with vacuum): 2.1 min (72 atoms, 4 k-points) and 2.9 min (48 atoms, 12 k-points) on 16 vCPUs (Intel Xeon).", "r²SCAN single point, 2 runs (96 atoms, cell with vacuum): 99 s (9 k-points) and 11 min (49 k-points) on 16 vCPUs (AMD EPYC).", "Together these used 31 vCPU-hours and 5 s of an H100.", "These runs were for 7 cuts of its faces together."]}}